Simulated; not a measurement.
{"formula": "La2Pd6B", "space_group": "R-3m", "property": "electric field gradients and quadrupole couplings", "method": {"name": "r²SCAN", "program": "our DFT code", "known_error": "In our tests on 74 crystals, 83 quadrupole couplings of various elements lay typically 10% from the measured ones, and within 25% four times in five, though small ones can be far off."}, "notes": ["The gradients are for atoms at rest. Vzz is the tensor's principal value of largest size. A coupling is the size of eQVzz/h, for the isotope's tabulated quadrupole moment Q (Stone, IAEA, INDC(NDS)-0833, 2021).", "The gradient at Pd is what is left of large parts that cancel. In our repeats of gradients over 0.3 × 10²¹ V/m² that passed our other checks, our DFT code's and VASP's sizes differed by over a quarter at 3 of 36 sites of Pd and 12 of 55 of Pt."], "caution": "Some of these results are doubtful; see the notes after them.", "values": {"sites": {"La": {"Vzz_1e21_V_per_m2": -4.02, "asymmetry": 0.0, "isotope": "139La", "quadrupole_coupling_size_MHz": 20.0, "highest_NQR_line_MHz": 4.29}, "Pd": {"Vzz_1e21_V_per_m2": -10.8, "asymmetry": 0.63, "isotope": "105Pd", "quadrupole_coupling_size_MHz": 172, "highest_NQR_line_MHz": 48.5}, "B": {"Vzz_1e21_V_per_m2": -0.55, "asymmetry": 0.0, "Vzz_axis": "along c", "isotope": "11B", "quadrupole_coupling_size_MHz": 0.542, "highest_NQR_line_MHz": 0.271}}}, "structure": {"cell": {"a": 5.9, "c": 15.653}, "sites": [["La", "6c", 0, 0, 0.254], ["Pd", "18h", 0.1655, 0.8345, 0.5783], ["B", "3a", 0, 0, 0]], "relaxed_in": "r²SCAN", "starting_structure": "a calculated one from the Alexandria database"}, "ground_state": {"method": "r²SCAN", "program": "our DFT code", "energy_above_hull_meV_per_atom": 10, "magnetic_order": "none"}, "notes_on_the_results": {"notes": ["By Löwdin's projections, B's p orbital along the axis of Vzz holds 0.97 electrons, and the two across it 0.84 each on average. These counts move charge from anions to cations, so they compare only between sites with like neighbours, and to about 0.03 electron. In our tests an imbalance of under 0.2 electron followed the gradient poorly.", "At La and Pd, a coarser mesh of k-points may change the gradient by up to a quarter, or by 0.04 × 10²¹ V/m² where it is small."]}, "run_times": {"this_property": ["Our DFT code, r²SCAN single point with electric field gradients, 2 runs (9 atoms): 10 s (11×11×11 k-mesh) and 16 s (14×14×14 k-mesh) on 16 vCPUs.", "Our DFT code, r²SCAN single point (9 atoms, 9×9×9 k-mesh): 24 s on 4 vCPUs (AMD EPYC).", "Together these used 8.5 vCPU-minutes."]}}